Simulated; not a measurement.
{"material": "amorphous W₅₇Cu₄₃", "nominal_atomic_percent": {"Cu": 43.0, "W": 57.0}, "how_its_cells_were_made": "The learned potential PET-MAD-S 1.6 cooled 6 melts of about 100 atoms (starting temperature 2400 to 2600 K) at 19 to 58 K/ps, with its pressure corrected to DFT's, to 45% of their starting temperature, and then to 300 K in a few ps. VASP, in r²SCAN at one k-point, without spin, then relaxed each glass's atoms and volume at 0 K. So fast a quench leaves more disorder than a real glass has, and the composition may really crystallise or unmix.", "caution": "Some of these results are doubtful; see the notes after them.", "cells": 6, "density": {"method": "The volume that VASP's r²SCAN gave after the learned potential's quench.", "known_error": "Against 31 measured amorphous metals it was 3% high on average, and its root-mean-square error in a change was 9%.", "g_per_cm3": 15.2}, "resistivity": {"method": "Calculated by the Kubo–Greenwood formula, in r²SCAN without spin, by our plane-wave PAW DFT code, at 500 eV on a shifted 3×3×3 mesh. The formula's delta function is broadened to a half-width of 0.1 eV at 1/e of its height. The cells' conductivities are averaged over the axes and then over the cells. The structure is VASP's relaxed one, with no thermal motion, so the temperature enters only by the Fermi function. Spin–orbit coupling, localisation beyond the cell, and a real sample's impurities, voids and surfaces are left out.", "known_error": "It narrowly missed our bar on 93 measured amorphous metals with under 40% of Mn, Fe and Co. It was about 10% low on average, and the root-mean-square error of the logarithm was 26% (32% among films), against 53% for one constant. By a split made afterwards, the 71 that are based on transition metals give 21% against 28%, with 83% of clearly different pairs in the right order, where our bar is 85%. All ten that measure over 300 µΩ cm came out at 0.4 to 0.7 of that. Only one of the 93 held nitrogen, and none was a boride or phosphide of an early transition metal.", "numerical_tests": "In tests on other cells, a 4×4×4 mesh moved seven resistivities by −2 to +7%. In PBEsol, 200 atoms moved three glasses' by about 1%, and raised a better conductor's by 19%. Our own sum on VASP's matrix elements agreed within 3% in three cells, in r²SCAN and PBEsol.", "cautions": ["Some of these results are doubtful; see the notes after them."], "at_300_k_microohm_cm": 151.0, "its_standard_error_over_the_cells": 4.0, "by_cell_microohm_cm": {"1": 152.0, "2": 150.0, "3": 166.0, "4": 138.0, "5": 155.0, "6": 148.0}, "at_other_broadenings_microohm_cm": {"0.05 eV": 159.0, "0.2 eV": 145.0, "0.4 eV": 141.0}, "notes_on_the_results": {"cautions": ["In cell 2, Bragg reflections are stronger than in most of our glasses, and such partial order can lower the resistivity.", "In cells 2, 3, 5 and 6, the program found no broadening at which the conductivity is level at 300 K.", "Among the checked alloys that were calculated at 100 to 200 µΩ cm, one constant did as well as this method (22%), so a small difference from another such alloy may not be real."]}}, "thermal_conductivity": {"method": "The electrons' part is from the same Kubo–Greenwood sums, in r²SCAN without spin, by our plane-wave PAW DFT code. The vibrations' part is by the harmonic theory of Allen and Feldman, in r²SCAN without spin, by our plane-wave PAW DFT code. That relaxed the atoms of cells 1 and 2 again, and found the force constants by perturbation theory, at 500 eV and Γ with the levels smeared by 0.2 eV. They were interpolated to 4×4×4 wavevectors, and the theory's delta function was given a standard deviation of 0.47 to 0.49 meV. The structure is frozen at every temperature. Anharmonicity and the long free paths of sound waves are left out.", "known_error": "It failed our check on 17 totals from laboratories, with a root-mean-square error of the logarithm of 44%, against 42% for a guess from one resistivity for all. Without one paper's three Fe–Sn films, whose values are indirect, those are 27 and 39%. By a split made afterwards, the seven non-magnetic ones, all bulk glasses of Zr or Pd, give 9 and 15%, but are too few to judge by. The electrons' part has the resistivity's error. In five non-magnetic glasses the vibrations' part was 0.4 to 0.8 of what the measured total leaves after the Wiedemann–Franz law. Only room temperature was compared.", "total_at_300_k_w_per_m_k": 5.46, "electrons_part_at_300_k_w_per_m_k": 4.88, "their_lorenz_number_v2_per_k2": 2.46e-08, "vibrations_part_at_300_k_w_per_m_k": 0.59, "total_by_temperature_w_per_m_k": {"100 K": 2.1, "150 K": 2.97, "200 K": 3.81, "250 K": 4.64, "300 K": 5.46, "400 K": 7.13, "500 K": 8.82, "600 K": 10.5}}, "thermopower": {"method": "The same Kubo–Greenwood sums, in r²SCAN without spin, by our plane-wave PAW DFT code.", "known_error": "It isn't converged in the mesh or the broadening, and halving or doubling that flipped its sign in about a third of 270 alloys. In three papers' nine glasses, eight of them based on Ca or Ga, its sign was right, and its root-mean-square error was 4 µV/K, against 6 for guessing zero. It didn't follow their changes with composition.", "at_300_k_microvolt_per_k": 2.5, "its_standard_error_over_the_cells": 1.0, "at_other_broadenings_microvolt_per_k": {"0.05 eV": 0.3, "0.2 eV": 2.6}}, "density_of_states": {"method": "Our sums over the same levels, in r²SCAN without spin, by our plane-wave PAW DFT code, each broadened by exp(−x²/s²) with s = 0.15 eV, and counting both spins.", "known_error": "It wasn't checked against measurements. A measured Sommerfeld coefficient is larger than the bare one, by the electrons' coupling to vibrations and spins.", "at_the_fermi_level_per_ev_and_atom": 0.58, "bare_sommerfeld_coefficient_mj_per_k2_and_mole_of_atoms": 1.4, "by_depth_below_the_fermi_level_per_ev_and_atom": {"0.5 eV": 0.71, "1 eV": 0.84, "1.5 eV": 0.98, "2 eV": 1.27, "2.5 eV": 1.75, "3 eV": 1.95, "3.5 eV": 2.04, "4 eV": 2.0, "4.5 eV": 1.35, "5 eV": 0.96, "5.5 eV": 0.94, "6 eV": 0.41, "6.5 eV": 0.22, "7 eV": 0.13, "7.5 eV": 0.16, "8 eV": 0.07}}, "thermodynamics": {"method": "Our harmonic sums over the modes of cells 1 and 2, in r²SCAN without spin, by our plane-wave PAW DFT code, at constant volume and with no part for electrons or spins.", "known_error": "They weren't checked against measurements. They leave out anharmonicity, expansion, the glass transition and the configurational entropy.", "heat_capacity_j_per_g_k": {"100 K": 0.129, "150 K": 0.157, "200 K": 0.169, "250 K": 0.176, "300 K": 0.18, "400 K": 0.184, "500 K": 0.185, "600 K": 0.186}, "vibrational_entropy_at_300_k_j_per_k_and_mole_of_atoms": 36.5, "zero_point_energy_mev_per_atom": 27.9}, "notes_on_the_results": {"caution": ["Some or all of this alloy's cells have partly unmixed, into domains about as wide as a cell. So the values can depend on the cell's size, and needn't be a uniform glass's."], "remarks": ["1 of the 6 melts showed Bragg peaks at first, and ended amorphous only when cooled again, faster."]}, "run_times": ["r²SCAN ground state and Kubo–Greenwood sums in our DFT code, 6 runs (98 to 102 atoms): 290 to 342 s each on 16 vCPUs (AMD EPYC).", "r²SCAN relaxation, perturbation theory and Allen–Feldman sums in our DFT code, 2 runs (98 to 102 atoms): 832 to 1,011 s each on 16 vCPUs (AMD EPYC)."]}